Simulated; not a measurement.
{"formula": "LiRhPdIn", "space_group": "F-43m", "property": "plasma frequency and Fermi velocity", "method": {"name": "r²SCAN", "program": "The DFT code and BoltzTraP2 26.3.1", "known_error": "In our tests on 28 metals, its plasma frequencies missed the measured ones by 13% in the median and were mostly too high, most of all in the magnets Fe and FeSn, at 1.7 and 2.6 times the measured."}, "notes": ["BoltzTraP2 interpolated the bands from 120 irreducible k-points. The sums over the Fermi surface are at 300 K, without spin–orbit coupling. The plasma frequency is Drude's, unscreened. All electrons are taken to have one mean free path λ, which isn't calculated. Correlations that make electrons heavier are left out."], "values": {"plasma_frequency_eV": 5.4, "rms_fermi_velocity_1e5_m_per_s": 8.28, "resistivity_times_mean_free_path_1e-16_ohm_m2": 15.1}, "structure": {"cell": {"a": 6.218}, "sites": [["Li", "4a", 0, 0, 0], ["Rh", "4c", 0.25, 0.25, 0.25], ["Pd", "4d", 0.75, 0.75, 0.75], ["In", "4b", 0.5, 0.5, 0.5]], "relaxed_in": "r²SCAN", "starting_structure": "a calculated one from the Open Quantum Materials Database"}, "ground_state": {"method": "r²SCAN", "program": "dft", "energy_above_hull_meV_per_atom": 0, "magnetic_order": "none"}, "notes_on_the_results": {"notes": ["On their own k-mesh, these sums have 0.25 states per eV and atom at the Fermi level."]}, "run_times": {"this_property": ["r²SCAN single point with band energies, 3 runs (4 atoms, 9×9×9 k-mesh): from 6 s (bands at 56 k-points) to 18 s (bands at 320 k-points) on 4 vCPUs (Intel Xeon), summing to 37 s.", "BoltzTraP2, band interpolation and Boltzmann transport, 2 runs (4 atoms, 4 bands): 7 s (56 irreducible k-points) and 8 s (120 irreducible k-points) on 4 vCPUs (AMD EPYC).", "Together these used 3.5 vCPU-minutes."]}}